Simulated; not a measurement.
{"formula": "CuPdZr2F11", "space_group": "C2/m", "property": "Bader charges", "method": {"name": "r²SCAN, with Bader's analysis of the density", "program": "our DFT code", "known_error": "In our tests on over 100 crystals, our DFT code's and VASP's mean charges of an element differed by 0.01 e in the median, and by about 0.3 e at most, in perchlorates, where our DFT code's match a calculation with all the electrons."}, "notes": ["A Bader charge is not an oxidation state: in a salt it's usually smaller, and in an alloy it also counts how the atoms share the space.", "Our own script averages the atoms' charges, and gives any maximum of the density on a bond between two like atoms of a non-metal or metalloid to those atoms.", "Electrons between the atoms, as in an electride, count as an atom's unless the density has a maximum there.", "The remaining notes are on the crystal's structure and ground state.", "Without a U, r²SCAN can turn an insulating oxide or halide with moments into a metal.", "r²SCAN can give a metal moments that are too large, or that the real one lacks, and can choose the wrong order."], "caution": "The crystal's structure or ground state is in some doubt; see the notes after the results.", "values": {"mean_charges_e": {"Cu": 1.05, "Pd": 1.27, "Zr": 2.89, "F": -0.74}, "mean_basin_volumes_Å3": {"Cu": 12.7, "Pd": 16.1, "Zr": 9.6, "F": 15.1}}, "structure": {"cell": {"a": 9.119, "b": 6.835, "c": 7.897, "beta": 116.16}, "sites": [["Cu", "2a", 0, 0, 0], ["Pd", "2c", 0, 0, 0.5], ["Zr", "4i", 0.4856, 0, 0.2251], ["F", "2d", 0, 0.5, 0.5], ["F", "4g", 0, 0.3306, 0], ["F", "4i", 0.2384, 0, 0.0981], ["F", "4i", 0.2737, 0, 0.6495], ["F", "8j", -0.0181, 0.2114, 0.2844]], "relaxed_in": "r²SCAN", "starting_structure": "a calculated one from the Open Quantum Materials Database"}, "ground_state": {"method": "r²SCAN", "program": "our DFT code", "energy_above_hull_meV_per_atom": 99, "magnetic_order": "ferromagnetic", "kind_of_order_is_decided_in_this_method": false}, "notes_on_the_results": {"notes": ["The basins leave out 3% of the cell, where the density is under 0.001 electrons per bohr³.", "The remaining notes are on the crystal's structure and ground state.", "The magnetic order is undecided, since the lowest states are too close to rank with confidence.", "The ground state's Fermi level lies about 0.2 eV above a gap of about 0.7 eV, with 1 electron between them for every 15 atoms, and about 0.6 eV below a gap of about 1.6 eV, with 2 holes between them for every 15 atoms."]}, "run_times": {"this_property": ["Our DFT code, r²SCAN single point with Bader charges (30 atoms, 240 k-points, spin-polarised): 4.2 min on 16 vCPUs (AMD EPYC)."]}}